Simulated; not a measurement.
{"material": "amorphous Ta₆₁Hf₂₆Y₁₃ oxide", "family": "amorphous high-κ oxides", "design": {"base": "Ta", "second": "Hf", "second_percent": 26, "third": "Y", "third_percent": 13, "fourth": null, "fourth_percent": 0, "nitrogen": 0}, "nominal_atomic_percent": {"Hf": 8.02, "O": 69.14, "Ta": 18.83, "Y": 4.01}, "method": "One cell of this glass, which learned potentials quenched from the melt and DFT then relaxed. One cell's values scatter about the glass's. Springs kept the hot anions from pairing. So fast a quench leaves more disorder than a real glass has, and the composition may really crystallise or unmix. VASP then calculated the cells in r²SCAN+rVV10 at one k-point, without spin. A cell counts as relaxed if no force is over 0.15 eV/Å. A learned potential proposes how the ions follow a strain or a field, and directions in which it slides are pinned. That can leave one cell's modulus a fifth too high. The moduli are Voigt's averages, an upper bound. Neighbours are counted within 1.32 times the cation's usual distance to its three nearest anions, and their means are over the cations. The mean bond length averages each kind of bond's median. The formation energy is from the elements' crystals and molecules, whose runs had their own cutoff and k-meshes, with no correction. The electrons' responses are plain r²SCAN's. The spectrum is of independent electrons on a finer mesh, with the empty bands raised by HSE06's shift. Tauc's line is fitted where α is 30,000 to 200,000 per cm, and no gap is given where it ends well below the cells' lowest transitions. The index is at 633 nm, from ε∞ in a finite field, with that spectrum's dispersion.", "check_against_measurements": {"summary": "Against measurements on dense films and bulk glasses of oxides and oxynitrides, this method's mean error, and its root-mean-square error in a change, were: density 1% low and 5% (45 cases); Young's modulus 18% low and 21% (29 cases); index 1% high and 3% (34 cases); dielectric constant κ 3% low and 37% (76 cases); Tauc gap 13% low and 23% (31 cases, and 1 with no value). Over amorphous materials of all sorts, they were 1% high and 2% for 50 bond lengths, and 1% high and 13% for 53 coordination numbers. No formation energy or thermal conductivity was compared.", "properties": {"density": {"bar": "met", "least_change_taken_as_resolved": "12%"}, "Young's modulus": {"bar": "missed, with an error in a change of 21% (23% among films), against a bar of 11% and 64% for predicting no change", "least_change_taken_as_resolved": "26%"}, "refractive index": {"bar": "missed, with an error in a change of 4.1% among films, against a bar of 3.5% and 19% for predicting no change", "least_change_taken_as_resolved": "7%"}, "dielectric constant κ": {"bar": "missed, with an error in a change of 37% (45% among films), against a bar of 15% and 90% for predicting no change", "least_change_taken_as_resolved": "57%"}, "Tauc gap": {"bar": "missed, with an error in a change of 23%, against a bar of 9% and 39% for predicting no change", "least_change_taken_as_resolved": "26%"}, "mean bond length": {"bar": "missed, with an error in a change of 2.7% among films, against a bar of 2% and 22% for predicting no change", "least_change_taken_as_resolved": "4%"}, "mean coordination number": {"bar": "missed, with an error in a change of 13% (15% among films), against a bar of 10% and 69% for predicting no change", "least_change_taken_as_resolved": "17%"}}}, "atoms_in_the_cell": {"Hf": 8, "O": 67, "Ta": 18, "Y": 4}, "density_g_per_cm3": 7.611, "youngs_modulus_gpa": 90.588, "mean_coordination": 5.9, "mean_bond_length_angstrom": 2.042, "formation_energy_ev_per_atom": -3.292, "static_dielectric_constant": 15.142, "refractive_index": 2.048, "tauc_gap_ev": 4.893, "bulk_modulus_gpa": 84.64, "shear_modulus_gpa": 34.272, "electronic_dielectric_constant": 4.047, "hse06_gap_between_levels_at_gamma_ev": 4.984, "failures": [], "structure_from_the_learned_potential": {"cubic_cell_side_angstrom": 11.018, "positions_angstrom": {"Hf": [[4.762, 5.571, 8.025], [3.552, 5.343, 1.789], [0.026, 4.003, 7.798], [8.096, 9.151, 8.369], [4.94, 7.803, 10.402], [4.506, 8.476, 2.942], [5.549, 8.493, 6.429], [9.507, 10.434, 2.019]], "O": [[5.289, 7.498, 8.368], [3.918, 7.231, 1.136], [1.961, 4.931, 7.841], [6.966, 2.376, 10.27], [8.966, 4.226, 7.804], [9.389, 0.472, 3.922], [0.017, 9.36, 0.819], [3.853, 9.56, 6.803], [0.382, 2.502, 3.462], [8.214, 0.318, 8.864], [8.879, 7.286, 8.981], [5.647, 9.012, 1.233], [1.707, 4.553, 2.647], [2.383, 5.133, 5.103], [0.691, 7.388, 10.054], [10.282, 5.484, 3.148], [3.751, 6.042, 9.776], [7.864, 6.458, 2.584], [9.121, 10.145, 6.769], [5.715, 8.462, 4.493], [2.835, 9.814, 1.379], [7.611, 0.157, 1.817], [6.101, 1.966, 3.781], [2.615, 8.465, 3.732], [5.427, 0.486, 10.934], [10.582, 5.986, 7.19], [10.775, 2.209, 8.958], [6.525, 6.57, 0.04], [4.065, 1.747, 1.512], [6.31, 4.744, 4.519], [7.522, 7.834, 6.935], [9.137, 8.783, 3.383], [6.623, 9.198, 9.79], [6.807, 2.368, 7.5], [0.983, 9.161, 6.841], [1.966, 5.327, 0.402], [10.444, 3.784, 1.026], [9.949, 0.93, 0.65], [4.81, 4.168, 0.911], [4.501, 10.625, 3.358], [0.361, 0.603, 5.774], [7.436, 3.98, 1.788], [10.876, 7.51, 4.795], [2.784, 1.721, 4.412], [4.414, 6.673, 6.155], [10.014, 9.502, 9.208], [9.67, 6.489, 0.603], [4.365, 6.373, 3.399], [6.547, 10.277, 7.003], [9.271, 1.748, 6.597], [8.543, 6.172, 5.42], [0.593, 3.326, 5.853], [3.77, 2.148, 9.778], [0.327, 4.643, 9.686], [6.843, 5.38, 7.8], [2.321, 7.369, 8.119], [0.41, 10.245, 3.117], [5.464, 4.098, 9.367], [0.933, 7.192, 1.917], [1.512, 1.767, 0.283], [8.561, 9.202, 0.517], [3.869, 3.756, 3.581], [8.797, 3.189, 4.392], [8.277, 4.581, 10.279], [1.773, 10.854, 8.851], [3.593, 9.21, 9.745], [4.541, 4.153, 6.56]], "Ta": [[6.739, 10.266, 0.442], [1.81, 5.916, 9.512], [7.716, 0.769, 7.186], [4.411, 5.115, 4.968], [8.61, 6.18, 7.358], [7.28, 3.675, 8.904], [2.525, 9.285, 8.039], [1.503, 8.973, 2.296], [10.261, 1.827, 4.86], [10.887, 2.318, 10.917], [9.237, 6.915, 3.851], [7.205, 3.472, 3.568], [1.845, 3.406, 4.274], [4.311, 1.395, 3.303], [5.122, 2.596, 10.855], [10.123, 8.249, 10.61], [0.29, 5.409, 1.549], [7.872, 5.644, 0.802]], "Y": [[3.058, 0.234, 10.707], [1.385, 6.807, 6.175], [10.533, 9.663, 5.099], [10.807, 0.202, 7.921]]}}, "structure_relaxed_by_dft": {"cubic_cell_side_angstrom": 11.007, "positions_angstrom": {"Hf": [[4.752, 5.545, 8.026], [3.543, 5.338, 1.806], [0.03, 3.98, 7.782], [8.088, 9.147, 8.363], [4.936, 7.803, 10.399], [4.507, 8.466, 2.938], [5.55, 8.467, 6.427], [9.503, 10.446, 1.999]], "O": [[5.287, 7.471, 8.372], [3.911, 7.231, 1.141], [1.961, 4.918, 7.829], [6.971, 2.366, 10.268], [8.966, 4.207, 7.801], [9.375, 0.479, 3.891], [0.024, 9.348, 0.815], [3.855, 9.537, 6.792], [0.39, 2.495, 3.446], [8.204, 0.317, 8.844], [8.879, 7.284, 8.998], [5.637, 9.017, 1.22], [1.703, 4.568, 2.654], [2.387, 5.127, 5.102], [0.676, 7.34, 10.063], [10.282, 5.48, 3.157], [3.747, 6.03, 9.778], [7.85, 6.398, 2.603], [9.1, 10.124, 6.749], [5.722, 8.449, 4.489], [2.854, 9.821, 1.368], [7.601, 0.162, 1.804], [6.104, 1.983, 3.804], [2.621, 8.474, 3.733], [5.399, 0.494, 10.904], [10.579, 5.973, 7.214], [10.76, 2.195, 8.918], [6.517, 6.569, 0.046], [4.073, 1.765, 1.517], [6.308, 4.777, 4.51], [7.508, 7.815, 6.948], [9.137, 8.773, 3.352], [6.601, 9.194, 9.765], [6.796, 2.351, 7.491], [0.979, 9.15, 6.846], [1.966, 5.306, 0.412], [10.404, 3.801, 1.044], [9.934, 0.953, 0.629], [4.804, 4.184, 0.901], [4.505, 10.615, 3.356], [0.355, 0.598, 5.759], [7.404, 3.948, 1.763], [10.865, 7.499, 4.804], [2.796, 1.734, 4.421], [4.414, 6.664, 6.168], [10.012, 9.499, 9.191], [9.658, 6.495, 0.626], [4.343, 6.38, 3.409], [6.533, 10.241, 7.001], [9.26, 1.743, 6.584], [8.548, 6.157, 5.436], [0.576, 3.324, 5.838], [3.736, 2.174, 9.773], [0.345, 4.565, 9.7], [6.842, 5.359, 7.8], [2.311, 7.357, 8.137], [0.407, 10.254, 3.105], [5.468, 4.079, 9.361], [0.945, 7.191, 1.933], [1.492, 1.804, 0.273], [8.55, 9.2, 0.492], [3.869, 3.769, 3.563], [8.802, 3.208, 4.4], [8.29, 4.572, 10.267], [1.774, 10.85, 8.844], [3.585, 9.205, 9.74], [4.549, 4.134, 6.558]], "Ta": [[6.73, 10.27, 0.419], [1.813, 5.891, 9.515], [7.706, 0.75, 7.146], [4.42, 5.116, 4.966], [8.602, 6.164, 7.367], [7.285, 3.647, 8.885], [2.532, 9.276, 8.038], [1.511, 8.985, 2.286], [10.245, 1.838, 4.841], [10.858, 2.366, 10.879], [9.228, 6.91, 3.855], [7.208, 3.491, 3.565], [1.848, 3.411, 4.26], [4.326, 1.401, 3.312], [5.11, 2.603, 10.844], [10.093, 8.238, 10.595], [0.286, 5.42, 1.546], [7.863, 5.618, 0.799]], "Y": [[3.033, 0.257, 10.696], [1.391, 6.798, 6.18], [10.523, 9.658, 5.081], [10.81, 0.189, 7.903]]}}, "run_times": ["melt and quench on the learned potential PET-MAD-S 1.6 (with VASP's single points, to correct its pressure), 6 runs (97 to 104 atoms): 7,367 to 9,428 s each on 4 vCPUs (AMD EPYC).", "r²SCAN+rVV10 relaxation in VASP, 6 runs (97 to 104 atoms): 425 to 2,237 s each on 16 vCPUs (AMD EPYC, Intel Xeon).", "r²SCAN response to a field in VASP, 4 runs (97 to 104 atoms): 1,638 to 2,885 s each on 16 vCPUs (AMD EPYC, Intel Xeon).", "r²SCAN+rVV10 force constants in VASP, 4 runs (97 to 104 atoms): 706 to 813 s each on 16 vCPUs (AMD EPYC, Intel Xeon).", "r²SCAN+rVV10 elastic constants in VASP, 6 runs (97 to 104 atoms): 984 to 1,618 s each on 16 vCPUs (AMD EPYC, Intel Xeon).", "HSE06 levels in VASP, 4 runs (97 to 104 atoms): 262 to 575 s each on 16 vCPUs (AMD EPYC, Intel Xeon).", "r²SCAN optical spectrum in VASP, 4 runs (97 to 104 atoms): 498 to 1,029 s each on 16 vCPUs (AMD EPYC, Intel Xeon)."]}